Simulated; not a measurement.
{"formula": "Fr2TlCrF6", "space_group": "Fm-3m", "property": "magnetic ground state among collinear orders", "method": {"name": "r²SCAN+U (U = 1 eV on Cr)", "program": "dft", "known_error": "On oxides and halides with a U in our tests, it told rightly whether a magnet has a net moment or is an antiferromagnet in 158 of 184, missed measured ordered moments by 0.3 μB on average, and gave an order to 10 of 11 that really have none."}, "notes": ["The moments are spins alone, and a site's is that within a sphere whose radius is about 0.4 of its atom's shortest bond.", "The values with spin–orbit coupling rest on a further run, with no atom moved and the spins started along c. All the others leave it out.", "Nearly all the compounds of Fr from which the hull is built are copies of like elements' compounds, so a missing competing phase is likelier than usual.", "In our tests on five chlorides and bromides, the gap in r²SCAN with a U was up to 1.5 eV too narrow. We have tested no fluoride, whose gap may be several eV too narrow.", "With spin–orbit coupling a gap in r²SCAN+U is usually too narrow, so it needn't be nearer the real one than the gap without."], "caution": "Some of these results are doubtful; see the notes after them.", "structure": {"cell": {"a": 9.256}, "sites": [["Fr", "8c", 0.25, 0.25, 0.25], ["Tl", "4a", 0, 0, 0], ["Cr", "4b", 0.5, 0.5, 0.5], ["F", "24e", 0.292, 0, 0]], "relaxed_in": "r²SCAN+U (U = 1 eV on Cr)", "starting_structure": "a guess, made by putting other elements into another crystal's structure, with its cell estimated from like compounds, by learned potentials and a fit to DFT's volumes"}, "values": {"magnetic_order": "ferromagnetic", "kind_of_order_is_decided_in_this_method": false, "net_moment_μB_per_formula_unit": 3.0, "magnetisation_T": 0.18, "site_moments_μB": {"Cr": 2.42}, "with_spin_orbit": {"sizes_of_spin_moments_μB": {"Cr": 2.42}, "net_spin_moment_μB_per_formula_unit": 3.0}, "without_it_on_the_same_k_points": {"sizes_of_spin_moments_μB": {"Cr": 2.42}, "net_spin_moment_μB_per_formula_unit": 3.0}, "list_of_orders": [{"order": "spins opposed in half of the Cr–Cr pairs at 6.54 Å", "energy_meV_per_magnetic_atom": -0.3}, {"order": "spins opposed in 2/3 of the Cr–Cr pairs at 6.54 Å", "energy_meV_per_magnetic_atom": -0.2}, {"order": "parallel spins", "energy_meV_per_magnetic_atom": 0}, {"order": "no moments", "energy_meV_per_magnetic_atom": 3895}]}, "ground_state": {"method": "r²SCAN+U", "program": "dft", "energy_above_hull_meV_per_atom": 0}, "notes_on_the_results": {"notes": ["By their coarse meshes of k-points, the list's energies can be several meV off.", "The lowest orders that were compared lie within 1 meV per magnetic atom of each other, so in this method the crystal would order only below about 10 K, if at all, unless other pairs of spins couple more strongly.", "The magnetic order is undecided, since the lowest states are too close to rank with confidence. One of them has opposed spins and no net moment, and the values are for another.", "No state is clearly lower than this one, of those found from four collinear starts. The list's distances and energies, per Cr, are from rougher runs with fewer k-points, on the structure relaxed from parallel spins. With the full k-points, and relaxed only where that promised a gain, the best other state lies 0.3 meV per Cr lower. That is so slight that parallel spins are shown by convention. The gap depends on the order: in r²SCAN+U and on the same k-points, another state, with opposed spins and no net moment, has a gap that is 0.15 eV wider. In the list, the state at +3895 is a metal."]}}